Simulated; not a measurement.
{"formula": "La4FeCl5", "space_group": "C2/m", "property": "band gap", "method": {"name": "HSE06, without phonons or spin–orbit coupling", "program": "dft", "known_error": "In our tests HSE06 left no gap in two magnets that are measured to have one of about 1 eV or more."}, "notes": ["The calculation keeps the crystal's symmetry, so it could miss a gap that needs orbitals or charges to order, or atoms to pair.", "The remaining notes are on the crystal's structure and ground state.", "Without a U, r²SCAN+rVV10 can turn an insulating oxide or halide with moments into a metal.", "r²SCAN+rVV10 can give a metal moments that are too large, or that the real one lacks, and can choose the wrong order.", "r²SCAN puts the magnetic metals Cr, Fe and Co too low in energy beside many of their compounds, so this crystal's energy above the hull may be too high."], "caution": "The crystal's structure or ground state is in some doubt; see the notes after the results.", "structure": {"cell": {"a": 17.123, "b": 4.165, "c": 8.933, "beta": 125.78}, "sites": [["La", "4i", 0.159, 0, 0.083], ["La", "4i", 0.4345, 0, 0.6739], ["Fe", "2a", 0, 0, 0], ["Cl", "2c", 0, 0, 0.5], ["Cl", "4i", 0.2401, 0, 0.63], ["Cl", "4i", 0.3579, 0, 0.1604]], "relaxed_in": "r²SCAN+rVV10", "starting_structure": "a calculated one from the Alexandria database"}, "values": {"band_gap_eV": 0.0}, "ground_state": {"method": "r²SCAN+rVV10", "program": "dft", "energy_above_hull_meV_per_atom": 48, "band_gap_eV": 0.0, "magnetic_order": "ferromagnetic", "kind_of_order_is_decided_in_this_method": false}, "notes_on_the_results": {"notes": ["The valence and conduction bands overlap, by at least 0.30 eV.", "It isn't counted as a half-metal in HSE06: the minority spin has a gap of 0.56 eV, but the Fermi level lies at or beyond its upper edge.", "The remaining notes are on the crystal's structure and ground state.", "The crystal's relaxation moved far from the starting structure.", "The magnetic order is undecided, since the lowest states are too close to rank with confidence."]}, "run_times": {"this_property": ["HSE06 single point with band energies, 2 runs (10 atoms, 60 k-points, bands at 6 k-points, spin-polarised): 94 s to 1.8 min each on 16 vCPUs (Intel Xeon).", "PBEsol+U single point, 4 runs (10 atoms, 16 k-points, spin-polarised): 13 to 18 s each on 4 vCPUs (Intel Xeon), summing to 62 s.", "PBEsol+U search for the lowest filling of the orbitals (10 atoms, 16 k-points, spin-polarised, light settings): 26 s on 4 vCPUs (Intel Xeon).", "Together these used 59 vCPU-minutes."]}}